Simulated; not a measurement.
{"formula": "Y12Co5Ag", "space_group": "Immm", "property": "barrier to an atom's migration", "of": {"atom": "Y", "mechanism": "interstitial", "path": "the easiest"}, "method": {"name": "a search for hops in the learned potential PET-OMat, which gave no path to be calculated in r²SCAN", "program": "UPET 0.3.1 and ASE 3.30", "known_error": "For self-interstitials in our tests, plain r²SCAN was within 0.06 eV of the measured barrier in four pure metals, and 0.8 eV above it in platinum."}, "notes": ["The search ran in the learned potential PET-OMat, in a supercell of 72 atoms that repeats every 13.4 Å, with the crystal's lattice held. The interstitial and its saddles were then relaxed again in a cell of 288 atoms (19.1 Å), whose energies are given.", "Within one search, any second potential only recalculates the energies, with no atom moved, and its figures aren't given here.", "The remaining notes are on the crystal's structure and ground state.", "r²SCAN puts the magnetic metals Cr, Fe and Co too low in energy beside many of their compounds, so one that has been made can seem unstable, most of all where that element is among its competing phases.", "r²SCAN can give a metal moments that are too large, or that the real one lacks, and can choose the wrong order."], "caution": "Some of these results are doubtful; see the notes after them.", "structure": {"cell": {"a": 9.435, "b": 9.54, "c": 9.844}, "sites": [["Y", "8l", 0, 0.1964, 0.2171], ["Y", "8m", 0.2999, 0, 0.3189], ["Y", "8n", 0.2857, 0.1809, 0], ["Co", "2a", 0, 0, 0], ["Co", "4g", 0, 0.3805, 0], ["Co", "4j", 0.5, 0, 0.1096], ["Ag", "2c", 0.5, 0.5, 0]], "relaxed_in": "r²SCAN", "starting_structure": "a guess, made by putting other elements into another crystal's structure, and relaxing or resizing it with learned potentials"}, "values": {"barrier_eV": null}, "ground_state": {"method": "r²SCAN", "program": "dft", "energy_above_hull_meV_per_atom": 11, "magnetic_order": "antiferromagnetic"}, "notes_on_the_results": {"notes": ["No barrier is given, since in the learned potential PET-OMat the extra Y takes a site of Co and pushes that atom out, which would then move on in its place.", "In PET-OMat the perfect supercell is slightly unstable: relaxed from small random shifts, its atoms end up to 0.22 Å from their sites, and its energy falls by 1.0 meV per atom, or 0.07 eV in all. The hops are those of the distorted supercell, with one of each kind standing for the rest.", "The interstitial can rest in several forms. The lowest turned up only along one of the paths, and is at (0.00, 0.00, 0.02), with 1 Co at 2.49 Å and 8 Y at 3.11 to 3.44 Å (1 atom of Co has moved 2.4 Å). Form A, which is 0.11 eV higher, is at (0.34, 0.50, 0.50), with 1 Co at 2.52 Å and 8 Y at 3.01 to 3.38 Å (1 atom of Co has moved 1.0 Å). Form B, which is 0.08 eV higher, is at (0.09, 0.05, 0.00), with 1 Co at 2.42 Å and 6 Y at 2.99 to 3.34 Å (1 atom of Co has moved 1.5 Å). Form C, which is 0.18 eV higher, is at (0.50, 0.28, 0.00), with 1 Ag at 2.78 Å, 2 Co at 2.87 to 2.94 Å and 4 Y at 3.01 to 3.13 Å. Form D, which is 0.57 eV higher, is at (0.50, 0.42, 0.00), with 1 Ag at 2.81 Å and 8 Y at 3.19 to 3.54 Å (1 atom of Ag has moved 2.1 Å).", "Energies are counted from the interstitial's lowest form. The interstitial's lowest hops are one from form B to form C, in which 2 atoms move together, by 2.68 and 2.64 Å, with its saddle at 0.27 eV (0.58 in the smaller cell); one from form A to form C, in which 2 atoms move together, by 3.21 and 2.64 Å, at 0.27 eV (0.58 in the smaller cell); one from form A to form C, in which 2 atoms move together, by 2.22 and 2.09 Å, at 0.27 eV (0.45 in the smaller cell); one from form A to form D, in which 2 atoms move, but not in step, by 3.21 and 2.99 Å, at 0.61 eV; one from form A to form D, in which 2 atoms move together, by 3.03 and 2.08 Å, at 0.61 eV. Of 40 candidate hops, 13 were followed to a saddle, and 5 of those proved to be several hops in a row. The search dropped 6 of the 40 beforehand, for lying over about 5 eV halfway or for sliding to another resting place.", "As the potential relaxes them, without DFT, the hops that it followed to a saddle cross the crystal along c at 0.27 eV, which fails a check and may be far off. That figure doesn't count as a value. Halfway along, and roughly relaxed by the potential in the smaller cell, 2 hops whose saddles weren't reached lie at 0.35 eV (though its saddle is probably over 0.43) and 0.56 eV. The search broke down there, so that is no result. Every barrier, place, length and energy here, but the perfect crystal's, comes from structures that the learned potential relaxed and DFT didn't."]}, "run_times": {"this_property": ["The learned potential PET-OMat, relaxations and nudged elastic bands for an interstitial's hops, then single points of the smaller cell in MACE-MPA-0 (73 atoms, at least 13 paths, minima and saddles relaxed again with 289 atoms): 86 min on 16 vCPUs (Intel Xeon)."]}}